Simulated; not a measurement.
{"formula": "Rb2NpO2Cl4", "space_group": "C2/m", "property": "effective masses", "method": {"name": "r²SCAN+rVV10 without spin–orbit coupling or phonons, as the bare bands' conductivity masses, averaged over each edge's carriers at 300 K", "program": "The DFT code and BoltzTraP2 26.3.1"}, "notes": ["A carrier's mass is the harmonic mean over directions.", "The distance to the next band is the least at one k-point, among the states within 0.1 eV of the edge.", "A density-of-states mass is that of one band with both spins which would hold as many carriers.", "The moments are held in their order, which a real crystal may have lost at 300 K. Another order, even of nearly the same energy, can halve or double a heavy mass.", "Values are capped at 50 mₑ. A heavier mass is only rough, and the interpolation's noise can make it far too light.", "In reality an actinide's 5f bands are much changed by spin–orbit coupling and by correlation, which are left out, so the figures for any edge that is made of them are only a rough guide.", "Coordinates of k are in the reciprocal axes of the conventional cell.", "The remaining notes are on the crystal's structure and ground state.", "A partly filled 5f shell has several states in r²SCAN, and a calculation can end in one that is up to 0.1 eV per atom above the lowest, with another gap and another ranking of the magnetic orders.", "The ground state's moments on neptunium are the spins alone, without the orbital moments that spin–orbit coupling brings. The real moments on neptunium, and their order, may be quite different, or they may vanish.", "r²SCAN puts the filled 5f levels of neptunium too high and the empty ones too low, so the real gap may be much wider than r²SCAN's, as it was by 1.5 to 2 eV in our tests of three dioxides.", "With spin–orbit coupling a gap in r²SCAN+rVV10 is usually too narrow, so it needn't be nearer the real one than the gap without.", "r²SCAN+rVV10 can choose the wrong magnetic order, or give one to a crystal that really has none."], "caution": "Some of these results are doubtful; see the notes after them.", "values": {"electron_mass_mₑ": 7.0, "electron_masses_by_direction_mₑ": {"along b": 2.4, "at 3° from c": "over 50", "at 3° from the normal to the bc plane": "over 50"}, "electron_density_of_states_mass_mₑ": 9.6, "effective_density_of_conduction_states_at_300_K_per_cm3": 7.4e+20, "conduction_bottom_at": "zone-boundary point k = (0.5, 0.5, 0)", "distance_to_the_next_conduction_band_of_its_spin_eV": 0.02, "distance_to_the_conduction_bottom_of_the_other_spin_eV": 0.47, "hole_mass_mₑ": "over 50", "hole_masses_by_direction_mₑ": {"along c": "over 50", "along b": "over 50", "normal to the bc plane": "over 50"}, "hole_density_of_states_mass_mₑ": 26, "effective_density_of_valence_states_at_300_K_per_cm3": 3.3e+21, "valence_top_at": "Γ", "distance_to_the_next_valence_band_of_its_spin_eV": 0.7, "distance_to_the_valence_top_of_the_other_spin_eV": 0.64}, "structure": {"cell": {"a": 11.31, "b": 7.43, "c": 5.553, "beta": 100.54}, "sites": [["Rb", "4i", 0.3349, 0, 0.683], ["Np", "2a", 0, 0, 0], ["O", "4i", 0.1227, 0, 0.2462], ["Cl", "8j", 0.1054, 0.2587, 0.7886]], "relaxed_in": "r²SCAN+rVV10", "starting_structure": "a calculated one, made by putting other elements into a structure from the Materials Project or the Crystallography Open Database and relaxing it with the learned potential PET-OMat"}, "ground_state": {"method": "r²SCAN+rVV10", "program": "dft", "energy_above_hull_meV_per_atom": 0, "magnetic_order": "ferromagnetic", "kind_of_order_is_decided_in_this_method": false}, "notes_on_the_results": {"notes": ["Electrons, whose edge lies at the zone-boundary point k = (0.5, 0.5, 0): 2.42 mₑ along b, 86 at 3° from c and over 1100 at 3° from the normal to the bc plane, with a harmonic mean of 7.04. Their density-of-states mass, that of one band with both spins which would hold as many carriers as all their valleys do, is 9.56 mₑ. At the edge's own wavevector, the next band of its spin lies 0.13 eV higher. Among the states within 0.1 eV of the edge, that vertical distance falls to about 0.02 eV. The other spin's edge lies about 0.47 eV higher.", "The valence band comes within 0.02 eV of its top at the zone-boundary point k = (0.5, 0.5, 0) too.", "Holes, whose edge lies at Γ: 450 mₑ along c, 8000 along b and 8000 normal to the bc plane, with a harmonic mean of 1200. Their band comes within 0.02 eV of that edge at the zone-boundary point k = (0.5, 0.5, 0), where the gap counts as direct. Their density-of-states mass, that of one band with both spins which would hold as many carriers as all their valleys do, is 25.9 mₑ. At the edge's own wavevector, the next band of its spin lies 0.75 eV lower. Among the states within 0.1 eV of the edge, that vertical distance falls to about 0.70 eV. The other spin's edge lies about 0.64 eV lower.", "HSE06 puts the valence top at zone-boundary point k = (1, 0, 0), so the holes' masses may differ from these.", "The gap of these bands, 1.29 eV, is well under HSE06's, 3.31, so their edges may be other states than the real ones, or have other shapes.", "The remaining notes are on the crystal's structure and ground state.", "The magnetic order is undecided, since the lowest states are too close to rank with confidence.", "The gap depends on the order: in r²SCAN+rVV10 and on the same k-points, another state, with opposed spins and no net moment, has a gap that is 0.08 eV wider."], "on_the_method": {"known_error": "We have no test on magnets or on bands as narrow as its electrons' and holes', whose masses depend strongly on the functional, and whose real carriers often hop as small polarons."}}, "run_times": {"this_property": ["r²SCAN+rVV10 single point with band energies, 5 runs (9 atoms, 252 k-points, spin-polarised): from 30 s (bands at 320 k-points) to 56 s (bands at 306 k-points) on 16 vCPUs, summing to 3.7 min.", "BoltzTraP2, band interpolation and Boltzmann transport (9 atoms, 6 bands, 333 irreducible k-points): 4 s on 4 vCPUs (AMD EPYC).", "Together these used 59 vCPU-minutes."]}}